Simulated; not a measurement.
{"formula": "Tl2Sc2PaS6", "space_group": "C2/m", "property": "band gap", "method": {"name": "HSE06, without phonons or spin–orbit coupling", "program": "dft", "known_error": "We have no test on such magnets, and in our tests on four magnetic dioxides of actinides HSE06 missed the measured gap by 0.3 eV on average."}, "notes": ["The least direct gap is taken within one spin.", "Spin–orbit coupling, which is left out, may narrow this gap.", "In our tests on 202 insulators with thallium, it took 0.15 eV off the gap in the median, and up to 1.0.", "HSE06's band edges were sought on its k-mesh, at points where the ground state's bands lie at or near their edges, and where its own levels pointed to a narrower gap. So a place that symmetry doesn't fix is usually taken from those bands, and is only rough.", "HSE06 with spin–orbit coupling isn't set up here for magnets.", "Coordinates of k are in the reciprocal axes of the conventional cell.", "The remaining notes are on the crystal's structure and ground state.", "Few compounds of Pa have been made, so a missing competing phase is likelier than usual.", "A partly filled 5f shell has several states in r²SCAN, and a calculation can end in one that is up to 0.1 eV per atom above the lowest, with another gap and another ranking of the magnetic orders.", "r²SCAN puts the filled 5f levels of protactinium too high and the empty ones too low, so the real gap may be much wider than r²SCAN's.", "The ground state's two gaps alone don't show whether spin–orbit coupling has inverted the bands.", "r²SCAN+rVV10 can choose the wrong magnetic order, or give one to a crystal that really has none."], "caution": "The crystal's structure or ground state is in some doubt; see the notes after the results.", "values": {"band_gap_eV": 1.68, "gap_type": "indirect, but nearly direct", "valence_top_at": "zone-boundary point k = (0.5, 0.5, −0.5)", "conduction_bottom_at": "near k = (0.23, 1, −0.34)", "least_direct_gap_eV": 1.7, "least_direct_gap_at": "near k = (0.23, 1, −0.34)", "band_gap_with_spin_orbit_eV": null}, "structure": {"cell": {"a": 6.638, "b": 11.555, "c": 7.799, "beta": 106.33}, "sites": [["Tl", "4g", 0, 0.1646, 0], ["Sc", "4h", 0, 0.3332, 0.5], ["Pa", "2c", 0, 0, 0.5], ["S", "4i", 0.2834, 0, 0.3077], ["S", "8j", 0.2348, 0.1734, 0.6918]], "relaxed_in": "r²SCAN+rVV10", "starting_structure": "a calculated one from the Alexandria database"}, "ground_state": {"method": "r²SCAN+rVV10", "program": "dft", "energy_above_hull_meV_per_atom": 42, "band_gap_eV": 0.33, "band_gap_with_spin_orbit_eV": 0.2, "magnetic_order": "ferromagnetic", "kind_of_order_is_decided_in_this_method": false}, "notes_on_the_results": {"notes": ["Both edges belong to the majority spin.", "The remaining notes are on the crystal's structure and ground state.", "The ground state's moments on protactinium are the spins alone, without the orbital moments that spin–orbit coupling brings. The real moments on protactinium, and their order, may be quite different, or they may vanish.", "The magnetic order is undecided, since the lowest states are too close to rank with confidence."]}, "run_times": {"this_property": ["HSE06 single point with band energies, 2 runs (11 atoms, 30 k-points, bands at 6 k-points, spin-polarised): 4.7 to 6.6 min each on 16 vCPUs (Intel Xeon).", "PBEsol+U single point, 2 runs (11 atoms, 12 k-points, spin-polarised): 12 to 30 s each on 4 vCPUs (Intel Xeon).", "PBEsol+U search for the lowest filling of the orbitals (11 atoms, 12 k-points, spin-polarised, light settings): 2.1 min on 4 vCPUs (Intel Xeon).", "Together these used 3.2 vCPU-hours."]}}